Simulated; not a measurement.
{"material": "amorphous SiO₂/largely crystalline HfO₂ with an oxide layer of 75% Sc and 25% Mg", "family": "dipole layers between amorphous silica and largely crystalline hafnia", "design": {"dopant": "Mg", "codopant": "Sc", "share": 75}, "added_cations_1e14_per_cm2": {"Mg": 1.81, "Sc": 5.44}, "method": "Learned potentials made this structure. NEP89 quenched the two films, and PET-MAD relaxed them, and then, with every mass set to 25 u, melted the middle of the stack at 5000 K, held it at 3200 K for 4.5 ps, cooled it to 1400 K in 9 ps and then to 100 K, and relaxed it. r²SCAN at 500 eV (PAW, Γ point, dipole correction) then relaxed it for up to 12 steps, towards 0.12 eV/Å. Atoms tagged 0 stayed where the potentials put them, and those tagged 2 moved as one body. The undoped stacks' and crystalline oxides' values were calculated beforehand in the DFT code, with the same PAW files. A threshold shift is the vacuum step of a blank, which is the same stack with a layer of HfO₂, less this stack's.", "check_against_measurements": "This method missed its check: for six elements, differences between mean shifts were 0.32 V off, where 0.25 was allowed and predicting no change gives 0.44. That supports a large change's direction, and not its size. The other quantities are unchecked. Measured with Sc alone, in other stacks: −0.05 V for a whole film of its oxide, with fixed charge taken out (Adachi et al., ECS Transactions 11(4), 157, 2007).", "limits": "There is no silicon channel, gate metal or fixed charge, and the layer was put at the interface by hand. The potentials have no explicit long-range electrostatics. PET-MAD's energies favour large dipoles more than r²SCAN's do, so it probably exaggerates differences between layers. The slab's free faces can set its gap. The melt's height is fixed by an assumed volume for each oxide, which the added thickness mostly repeats.", "note": "This is one small glass. Its step scatters from glass to glass by 0.6 to 1.2 V, depending on the layer, so only the mean of many is a prediction. A state's shares are as the DFT code divides it among the atoms, and another division would give other shares.", "zero_of_the_shifts": "The blank only adds HfO₂ to HfO₂, which should shift nothing, yet its vacuum step lies 0.26 ± 0.05 V from that of the stack with no layer, for an unknown cause. So the zero of these shifts is unsure by about that much, and those from the blank were mostly more negative than the measured ones. This layer's mean shift is negative from the blank and positive from the stack with no layer, so the calculation doesn't show which way it moves a threshold.", "threshold_shift_of_all_cells_V": {"mean": -0.183, "standard_error": 0.07, "cells": 128, "mean_from_the_stack_with_no_layer": 0.082}, "r2SCAN": {"vacuum_step_hafnia_less_silica_eV": -0.808, "slab_gap_eV": 4.276, "highest_filled_state_shares": {"O": 0.94, "Si": 0.0, "Hf": 0.06, "Sc": 0.0, "Mg": 0.0}, "lowest_empty_state_shares": {"O": 0.39, "Si": 0.0, "Hf": 0.59, "Sc": 0.02, "Mg": 0.0}, "threshold_shift_V": -1.119, "largest_force_left_eV_per_angstrom": 0.079, "dopants": {"Mg": {"effective_coordination_number": 4.22, "oxygen_bond_angstrom": 1.997, "share_of_its_oxygens_on_Si": 0.78, "share_of_its_oxygens_on_Hf": 0.56}, "Sc": {"effective_coordination_number": 4.72, "oxygen_bond_angstrom": 2.067, "share_of_its_oxygens_on_Si": 0.43, "share_of_its_oxygens_on_Hf": 0.57}}, "Si_O_Si_bridges": 41, "oxygens_on_one_Si": 14, "O_O_bonds": 0}, "structure_from_the_learned_potentials": {"cell_angstrom": [10.5, 10.5, 28.0], "elements": "O O O O Si O O Si Si Si O O Si O O O O Si Si O O O O O Si Si O Si O O O O O Si Si Si O Si Si Si Si O O O O O O Si O O O O O O O O O O Si Si Si O O Si O O Si O O O Si O O O O O Hf O O Hf O O O O Hf O O O O O O O Hf O Hf O Hf O O Hf O O Hf Hf Hf Hf O Hf Hf O O Hf O O Hf O O O O O O Hf Hf O Hf O O O O O Hf Hf Hf O O Hf O Hf O O Hf O O O O O O Sc Sc Mg Sc O Sc O O O Sc O O O O Mg Sc", "tags": "1011010000011000100100010110010101111111100011011001010111101110100100012111122221221221111122111222111211122112121221212111211212122222122112221111111111111111111", "positions_angstrom": [[2.516, 6.357, 10.369], [8.428, 9.501, 7.211], [1.248, 2.708, 9.394], [1.253, 2.463, 14.773], [6.46, 1.243, 5.734], [6.682, 9.585, 11.761], [7.334, 5.438, 5.451], [0.918, 10.482, 6.248], [5.293, 10.36, 7.979], [8.407, 6.592, 5.91], [3.147, 2.494, 5.817], [1.658, 4.891, 14.269], [7.06, 10.009, 10.251], [2.041, 4.934, 5.787], [6.105, 4.55, 7.701], [6.341, 0.931, 7.327], [5.648, 10.482, 9.57], [0.314, 2.493, 8.061], [7.405, 8.448, 7.906], [10.492, 10.396, 9.682], [0.814, 1.424, 6.971], [8.409, 8.034, 5.079], [5.873, 8.886, 7.518], [4.78, 5.41, 9.772], [0.693, 5.272, 6.655], [5.262, 8.83, 11.953], [5.615, 1.938, 12.151], [3.574, 0.929, 5.862], [9.287, 2.164, 8.454], [4.962, 2.86, 9.715], [3.861, 0.274, 7.338], [2.129, 8.325, 12.518], [2.281, 0.068, 5.35], [0.907, 9.267, 9.107], [7.871, 2.53, 15.191], [1.998, 3.423, 13.684], [3.577, 2.969, 13.674], [1.108, 6.312, 9.519], [8.664, 2.115, 9.923], [4.989, 6.738, 13.903], [2.486, 9.556, 11.519], [7.872, 6.982, 7.402], [10.147, 10.115, 5.3], [5.003, 0.852, 5.064], [4.803, 7.772, 10.825], [0.409, 7.769, 9.634], [0.218, 3.897, 7.32], [6.004, 2.987, 10.986], [4.074, 9.964, 12.014], [9.927, 5.966, 5.884], [1.153, 6.205, 7.883], [2.402, 9.37, 9.906], [7.592, 0.254, 5.074], [6.351, 2.845, 14.76], [3.555, 4.084, 7.828], [7.391, 3.011, 10.124], [2.783, 0.137, 14.475], [6.073, 4.384, 11.766], [0.679, 3.473, 10.724], [6.264, 4.364, 6.069], [4.052, 6.318, 10.874], [8.189, 0.643, 10.466], [0.358, 5.018, 10.247], [4.898, 4.13, 8.741], [9.822, 2.528, 11.034], [6.743, 2.852, 5.619], [3.355, 4.049, 6.202], [1.531, 3.386, 12.08], [0.94, 9.397, 7.452], [4.732, 4.597, 5.514], [8.635, 9.6, 5.601], [7.588, 8.687, 9.498], [4.393, 9.514, 21.12], [0.763, 0.58, 18.451], [2.278, 6.488, 16.958], [7.665, 2.054, 16.793], [6.704, 5.76, 18.864], [7.162, 0.768, 22.88], [1.864, 9.512, 20.914], [0.622, 2.514, 22.503], [7.161, 7.77, 22.892], [7.832, 7.544, 19.149], [7.161, 4.263, 22.886], [4.718, 4.268, 22.929], [4.2, 2.492, 18.3], [4.718, 7.762, 22.931], [4.397, 2.516, 21.115], [5.633, 8.085, 13.32], [8.6, 0.936, 19.148], [4.929, 6.406, 18.183], [5.767, 3.828, 18.533], [2.498, 9.394, 17.159], [5.866, 2.515, 22.509], [9.64, 9.514, 21.123], [3.934, 7.722, 17.176], [2.376, 2.732, 17.231], [7.369, 2.541, 18.811], [4.72, 0.767, 22.931], [7.113, 6.023, 20.931], [5.865, 9.514, 22.512], [8.808, 3.859, 15.12], [3.077, 7.879, 19.221], [9.497, 0.585, 17.287], [0.616, 6.015, 22.505], [1.218, 2.616, 18.85], [1.43, 9.176, 18.893], [0.616, 4.496, 18.392], [3.278, 7.765, 21.4], [5.861, 6.016, 22.512], [3.059, 4.079, 19.296], [9.986, 5.866, 16.102], [8.526, 7.766, 21.414], [10.273, 2.455, 17.224], [7.111, 9.516, 20.927], [1.96, 5.86, 18.824], [4.395, 6.017, 21.112], [9.974, 4.268, 22.933], [0.599, 7.379, 18.788], [1.915, 7.768, 22.878], [5.802, 1.205, 18.495], [9.642, 6.018, 21.119], [7.829, 8.23, 17.277], [5.939, 0.329, 16.63], [3.11, 1.156, 19.284], [3.281, 4.266, 21.397], [4.224, 1.374, 16.423], [8.218, 4.305, 19.287], [1.868, 2.517, 20.914], [9.616, 9.78, 13.054], [1.915, 4.262, 22.871], [2.139, 0.924, 16.183], [3.283, 0.765, 21.397], [8.529, 4.267, 21.412], [9.975, 0.766, 22.932], [9.644, 2.518, 21.119], [0.62, 9.512, 22.504], [5.702, 8.897, 17.129], [8.532, 0.766, 21.409], [1.915, 0.763, 22.868], [9.779, 8.992, 17.552], [0.932, 9.672, 13.905], [1.865, 6.021, 20.918], [9.972, 7.763, 22.936], [7.117, 2.521, 20.925], [5.928, 0.032, 14.585], [8.514, 1.272, 14.454], [7.859, 10.12, 16.427], [8.134, 5.888, 15.265], [4.486, 0.993, 13.635], [10.12, 0.358, 11.476], [0.434, 7.466, 16.585], [1.507, 0.216, 12.084], [0.274, 4.018, 16.036], [0.955, 7.917, 14.762], [3.932, 7.12, 15.043], [6.111, 5.678, 14.328], [5.374, 3.912, 13.487], [7.363, 6.199, 17.007], [8.216, 7.909, 15.199], [4.064, 6.044, 12.593], [0.358, 0.062, 15.679], [2.198, 6.742, 13.861], [7.958, 9.851, 14.255]]}, "structure_after_r2SCAN": {"cell_angstrom": [10.5, 10.5, 28.0], "elements": "O O O O Si O O Si Si Si O O Si O O O O Si Si O O O O O Si Si O Si O O O O O Si Si Si O Si Si Si Si O O O O O O Si O O O O O O O O O O Si Si Si O O Si O O Si O O O Si O O O O O Hf O O Hf O O O O Hf O O O O O O O Hf O Hf O Hf O O Hf O O Hf Hf Hf Hf O Hf Hf O O Hf O O Hf O O O O O O Hf Hf O Hf O O O O O Hf Hf Hf O O Hf O Hf O O Hf O O O O O O Sc Sc Mg Sc O Sc O O O Sc O O O O Mg Sc", "tags": "1011010000011000100100010110010101111111100011011001010111101110100100012111122221221221111122111222111211122112121221212111211212122222122112221111111111111111111", "positions_angstrom": [[2.435, 6.332, 10.31], [8.428, 9.501, 7.211], [1.22, 2.704, 9.4], [0.955, 2.391, 14.632], [6.46, 1.243, 5.734], [6.561, 9.547, 11.766], [7.334, 5.438, 5.451], [0.918, 10.482, 6.248], [5.293, 10.36, 7.979], [8.407, 6.592, 5.91], [3.147, 2.494, 5.817], [1.408, 4.844, 14.217], [6.994, 9.977, 10.268], [2.041, 4.934, 5.787], [6.105, 4.55, 7.701], [6.341, 0.931, 7.327], [5.601, 10.468, 9.57], [0.314, 2.493, 8.061], [7.405, 8.448, 7.906], [10.377, 10.379, 9.624], [0.814, 1.424, 6.971], [8.409, 8.034, 5.079], [5.873, 8.886, 7.518], [4.745, 5.415, 9.752], [0.693, 5.272, 6.655], [5.108, 8.83, 11.934], [5.416, 1.884, 12.095], [3.574, 0.929, 5.862], [9.287, 2.164, 8.454], [4.893, 2.84, 9.679], [3.861, 0.274, 7.338], [1.978, 8.271, 12.431], [2.281, 0.068, 5.35], [0.822, 9.257, 9.088], [7.538, 2.448, 15.057], [1.769, 3.386, 13.64], [3.34, 2.943, 13.661], [1.022, 6.31, 9.501], [8.586, 2.097, 9.886], [4.745, 6.709, 13.842], [2.348, 9.529, 11.48], [7.872, 6.982, 7.402], [10.147, 10.115, 5.3], [5.003, 0.852, 5.064], [4.696, 7.776, 10.785], [0.309, 7.758, 9.606], [0.218, 3.897, 7.32], [5.911, 2.921, 10.971], [3.92, 9.952, 11.98], [9.927, 5.966, 5.884], [1.153, 6.205, 7.883], [2.308, 9.36, 9.867], [7.592, 0.254, 5.074], [6.001, 2.739, 14.662], [3.555, 4.084, 7.828], [7.294, 2.961, 10.087], [2.51, 0.053, 14.374], [5.995, 4.319, 11.748], [0.574, 3.478, 10.683], [6.264, 4.364, 6.069], [3.961, 6.317, 10.816], [8.105, 0.629, 10.461], [0.246, 5.018, 10.197], [4.898, 4.13, 8.741], [9.727, 2.531, 10.996], [6.743, 2.852, 5.619], [3.355, 4.049, 6.202], [1.415, 3.394, 12.026], [0.94, 9.397, 7.452], [4.732, 4.597, 5.514], [8.635, 9.6, 5.601], [7.558, 8.676, 9.505], [3.94, 9.413, 20.945], [0.37, 0.5, 18.3], [1.926, 6.412, 16.786], [7.326, 1.964, 16.65], [6.324, 5.666, 18.682], [6.708, 0.667, 22.705], [1.411, 9.411, 20.739], [0.168, 2.414, 22.327], [6.708, 7.669, 22.716], [7.449, 7.458, 18.999], [6.708, 4.162, 22.711], [4.265, 4.167, 22.753], [3.828, 2.407, 18.136], [4.265, 7.661, 22.756], [3.944, 2.416, 20.94], [5.438, 8.04, 13.286], [8.21, 0.846, 18.972], [4.541, 6.323, 18.05], [5.387, 3.747, 18.322], [2.106, 9.307, 17.029], [5.413, 2.414, 22.334], [9.187, 9.413, 20.948], [3.562, 7.66, 17.068], [2.022, 2.638, 17.063], [6.983, 2.449, 18.649], [4.266, 0.666, 22.756], [6.66, 5.922, 20.756], [5.412, 9.413, 22.337], [8.458, 3.782, 14.97], [2.649, 7.785, 19.058], [9.134, 0.513, 17.112], [0.163, 5.914, 22.33], [0.845, 2.51, 18.678], [0.976, 9.08, 18.727], [0.254, 4.397, 18.154], [2.825, 7.664, 21.225], [5.408, 5.915, 22.337], [2.654, 3.976, 19.127], [9.673, 5.779, 15.925], [8.072, 7.665, 21.238], [9.92, 2.36, 17.036], [6.658, 9.415, 20.752], [1.58, 5.762, 18.641], [3.942, 5.916, 20.937], [9.521, 4.168, 22.758], [0.203, 7.247, 18.592], [1.462, 7.667, 22.703], [5.422, 1.117, 18.351], [9.188, 5.917, 20.944], [7.484, 8.144, 17.139], [5.601, 0.225, 16.511], [2.699, 1.08, 19.1], [2.828, 4.165, 21.222], [3.9, 1.292, 16.254], [7.821, 4.211, 19.122], [1.415, 2.416, 20.739], [9.376, 9.717, 12.925], [1.462, 4.161, 22.696], [1.809, 0.821, 16.059], [2.83, 0.664, 21.222], [8.076, 4.166, 21.237], [9.522, 0.665, 22.756], [9.191, 2.418, 20.944], [0.167, 9.411, 22.329], [5.347, 8.798, 16.984], [8.079, 0.665, 21.234], [1.462, 0.662, 22.693], [9.445, 8.923, 17.426], [0.678, 9.582, 13.785], [1.412, 5.92, 20.743], [9.519, 7.662, 22.76], [6.664, 2.42, 20.75], [5.644, -0.059, 14.469], [8.201, 1.189, 14.337], [7.508, 10.023, 16.285], [7.84, 5.817, 15.117], [4.234, 0.993, 13.617], [9.97, 0.328, 11.413], [0.086, 7.394, 16.403], [1.333, 0.169, 12.014], [-0.052, 3.938, 15.904], [0.65, 7.816, 14.584], [3.642, 7.081, 14.932], [5.833, 5.628, 14.284], [5.117, 3.896, 13.408], [7.028, 6.13, 16.855], [7.96, 7.842, 15.066], [3.912, 5.996, 12.507], [0.039, -0.041, 15.525], [1.95, 6.672, 13.767], [7.674, 9.759, 14.11]]}, "run_times": ["melt and quench of 2 cells with the learned potential PET-MAD, 64 runs (163 atoms): 2,967 to 6,470 s each on 4 vCPUs (AMD EPYC, Intel Xeon).", "r²SCAN relaxation, 128 runs (163 atoms): 99 to 826 s each on 16 vCPUs (AMD EPYC, Intel Xeon).", "HSE06 single point, 4 runs (163 atoms): 669 to 952 s each on 16 vCPUs (Intel Xeon)."]}